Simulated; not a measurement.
{"formula": "MnRu4Al5", "space_group": "P4/mmm", "property": "Bader charges", "method": {"name": "r²SCAN, with Bader's analysis of the density", "program": "our DFT code", "known_error": "In our tests on over 100 crystals, our DFT code's and VASP's mean charges of an element differed by 0.01 e in the median, and by about 0.3 e at most, in perchlorates, where our DFT code's match a calculation with all the electrons."}, "notes": ["Sites are numbered by element in the order of the structure's list, and are given only where an element's atoms differ by 0.05 e or more.", "A Bader charge is not an oxidation state: in a salt it's usually smaller, and in an alloy it also counts how the atoms share the space.", "Our own script averages the atoms' charges, and gives any maximum of the density on a bond between two like atoms of a non-metal or metalloid to those atoms.", "Electrons between the atoms, as in an electride, count as an atom's unless the density has a maximum there.", "The remaining notes are on the crystal's structure and ground state.", "r²SCAN can give a metal moments that are too large, or that the real one lacks, and can choose the wrong order."], "values": {"mean_charges_e": {"Mn": -0.27, "Ru": -2.28, "Al": 1.88}, "charges_of_unlike_sites_e": {"Ru1": -2.47, "Ru2": -2.09, "Al1": 2.03, "Al2": 1.65, "Al3": 2.03}, "mean_basin_volumes_Å3": {"Mn": 15.4, "Ru": 22.5, "Al": 5.9}}, "structure": {"cell": {"a": 3.025, "c": 14.723}, "sites": [["Mn", "1a", 0, 0, 0], ["Ru", "2g", 0, 0, 0.1964], ["Ru", "2g", 0, 0, 0.3994], ["Al", "1d", 0.5, 0.5, 0.5], ["Al", "2h", 0.5, 0.5, 0.1091], ["Al", "2h", 0.5, 0.5, 0.3006]], "relaxed_in": "r²SCAN", "starting_structure": "a calculated one from the Alexandria database"}, "ground_state": {"method": "r²SCAN", "program": "our DFT code", "energy_above_hull_meV_per_atom": 52, "magnetic_order": "antiferromagnetic"}, "run_times": {"this_property": ["Our DFT code, r²SCAN single point with Bader charges (20 atoms, 512 k-points, spin-polarised): 30 s on 16 vCPUs (AMD EPYC)."]}}